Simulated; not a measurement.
{"case": "As in place of Si at the interface of Y₃Si₅(0001) on Si(111)", "method": "The results below are calculated by density functional theory, and not measured. Each follows the name of its functional. The learned potential PET-MAD relaxed 219 starting structures. From its lowest, undistorted sites and displacements of the best, r²SCAN in our DFT code (PAW, 500 eV, Gaussian smearing of 0.1 eV) relaxed 17 to 0.02 eV/Å on a shifted 3×2 k-mesh, and gave the listed sites' values on 6×4. The slab has a dipole correction. Its two ends are held, at the distance that PET-MAD's relaxation or else the clean cell gave, unless r²SCAN's stress across it was over 0.3 GPa and so reset that. HSE06, also in our DFT code, ran on the whole cell at r²SCAN's structures. Its value is its difference from r²SCAN on 4×3, added to r²SCAN's. Taking that on 3×2 instead moves the energies and shifts that are given by up to 0.03 eV. For 3 of HSE06's sites our DFT code warned that a state with a gap or unpaired electrons might lie lower, which wasn't pursued. Band edges are the bulk crystal's in the same functional, placed in the cell by the potential at its atoms. For the lower density, only each region's lowest site, and any undistorted rival of a distorted one, were relaxed again by r²SCAN in a wider cell, with spin where they had it and values on 3×3. The meshes leave a change of under about 0.03 eV between the densities unresolved. A site has spin only where a moment is given. Nothing has spin–orbit coupling.", "check_against_measurements": "This method failed its check against measurements: r²SCAN missed 14 segregation and partition energies at silicides and germanides by 0.46 eV (root mean square), against 0.28 eV for guessing zero, though nearly all of those rest on one study each and about half weren't at equilibrium. Its shifts at the lowest site missed 22 measured changes in the effective barrier, mostly at unknown densities of dopant, by 0.26 eV, against 0.29 eV for guessing no change, and had the right sign for only 11 of the 15 that were 0.1 eV or more. No measurement tested the segregation energy from the semiconductor's interior, which site is lowest, the barriers themselves, or any value in HSE06 or at the lower density.", "numerical_checks": "In 24 cases at contacts, r²SCAN single points in VASP came within 0.08 eV of our DFT code's for one segregation energy each and any shift, and a finer k-mesh moved those by up to 0.04 eV. A longer search found no lower site for that energy but for a form of Se in Si that only a dense sheet can take. A slab thinner by a fifth moved four dopants' energies at one contact by up to 0.07 eV from the semiconductor's interior and 0.13 eV from the metal's.", "limits": "This is one ordered interface at 0 K, with one dopant atom in each cell. It has no steps, dislocations, vacancies, clusters or second phases, which can dominate a real sample, and nothing tests whether so much of the dopant would dissolve.", "interface": "Calculated figures here are r²SCAN's, unless another method is named. Y₃Si₅ (AlB₂ type with ordered vacancies, space group P-62m, with a = 6.64 and c = 4.16 Å before straining) is laid with its (0001) face on Si(111), and its [−1 0 1 0] direction along the semiconductor's [1 0 −1]. The semiconductor has r²SCAN's own lattice, and the contact is strained to fit it, by +0.4% both along that direction and across it. This orientation was picked because it fits a small cell, and needn't be the one in which a real film grows. The Si ends in a plane of 6 Si. The next plane has 6 Y, and the one over it 10 Si. The bonds from the semiconductor to the contact, up to 1.2 times the sum of the covalent radii, are 24 Si–Y of 3.02 to 3.09 Å. The slab has 29 Å of the semiconductor under 14 Å of the contact. The contact's far face is held on the strained crystal's sites, and is bare. Hydrogen closes every bond of the semiconductor's far face. The learned potential PET-MAD searched over where each crystal ends and how the two lie, with single atoms of Y and Si added or removed, and r²SCAN relaxed 4 of its lowest structures. The lowest of those was taken. Short anneals with that potential then found no lower arrangement of the same atoms. The search may have missed a lower structure, and kept only abrupt ones, so any mixing or further reaction of the two crystals is left out. The structure wasn't compared with a measured one.", "definitions": "The segregation energy is that of the cell with As on the lowest site found at the interface, less that with it on the lowest found in one side's interior, both in place of Si. It is negative where the dopant prefers the interface, which reaches from about 4.5 Å under the boundary to 4.1 Å over it. The boundary is the height at which Si, below, meets Y₃Si₅. The energies in sites count from that lowest site at the interface. Every cell is neutral and has one dopant, so in an interior too the dopants form a sheet. Its carriers can pass to the other side, 1 to 2 nm away, so that reference isn't a bulk crystal's at a set Fermi level. The shift is the doped cell's barrier for electrons less the clean cell's, from the electrostatic potential at the deep atoms of each side, so that it includes any band bending in the first 1 to 2 nm. The barrier for holes changes by as much the other way. A barrier lies between the Fermi level and a band edge of bulk Si, and is negative where the Fermi level is in that band. As was also tried in place of Y or as an interstitial, with DFT only where the potential put that near the lowest. Sites that replace different atoms are compared at the chemical potentials that the crystals Si and Y₃Si₅ set.", "warnings": ["Some of these results are doubtful; see the notes after them."], "dopant_density_in_1e14_per_cm2": 1.3, "segregation_energy_eV": {"from the interior of Si": {"r2SCAN": -0.81, "HSE06": -0.87}, "from the interior of Y₃Si₅": {"r2SCAN": 0.59, "HSE06": 0.56}}, "electron_barrier_shift_eV": {"r2SCAN": 0.0, "HSE06": -0.01}, "lowest_site_at_the_interface": {"relaxed_in": "r2SCAN", "place": "the second atomic layer of Y₃Si₅", "sort": "in place of Si", "height_over_the_boundary_A": 3.1, "neighbours": "2 Si at 2.48 to 2.49 Å and 6 Y at 2.95 to 3.21 Å", "replaces_atom": 118}, "partition_energy_eV": {"inside Y₃Si₅ less inside Si": {"r2SCAN": -1.39, "HSE06": -1.43}}, "barriers_eV": {"r2SCAN": {"clean": {"for electrons": 0.1, "for holes": 0.68}, "doped": {"for electrons": 0.1, "for holes": 0.68}}, "HSE06": {"clean": {"for electrons": 0.19, "for holes": 0.96}, "doped": {"for electrons": 0.18, "for holes": 0.97}}}, "at_a_lower_density_in_r2SCAN": {"dopant_density_in_1e14_per_cm2": 0.65, "segregation_energy_eV": {"from the interior of Si": -0.78, "from the interior of Y₃Si₅": 0.3}, "electron_barrier_shift_eV": 0.0, "neighbours_at_the_interface": "2 Si at 2.48 Å and 6 Y at 2.96 to 3.20 Å"}, "sites": [{"relaxed_in": "r2SCAN", "place": "the interior of Si", "sort": "in place of Si", "height_over_the_boundary_A": -14.5, "neighbours": "4 Si at 2.43 Å", "replaces_atom": 52, "counts_as_the_interface": false, "energy_eV": {"r2SCAN": 0.81, "HSE06": 0.87}, "raises_the_upper_ends_levels_against_the_lowers_by_eV": {"r2SCAN": 0.14}}, {"relaxed_in": "r2SCAN", "place": "the sixth atomic layer of Si", "sort": "in place of Si", "height_over_the_boundary_A": -8.2, "neighbours": "4 Si at 2.43 Å", "replaces_atom": 56, "counts_as_the_interface": false, "energy_eV": {"r2SCAN": 0.79}}, {"relaxed_in": "r2SCAN", "place": "the third atomic layer of Si", "sort": "in place of Si", "height_over_the_boundary_A": -4.3, "neighbours": "4 Si at 2.42 Å", "replaces_atom": 104, "counts_as_the_interface": true, "energy_eV": {"r2SCAN": 0.75, "HSE06": 0.78}, "electron_barrier_shift_eV": {"r2SCAN": -0.09, "HSE06": -0.17}}, {"relaxed_in": "r2SCAN", "place": "the first atomic layer of Si", "sort": "in place of Si", "height_over_the_boundary_A": -1.1, "neighbours": "3 Si at 2.46 to 2.48 Å and 3 Y at 3.11 to 3.12 Å", "replaces_atom": 106, "counts_as_the_interface": true, "energy_eV": {"r2SCAN": 0.2}, "electron_barrier_shift_eV": {"r2SCAN": -0.08}}, {"relaxed_in": "r2SCAN", "place": "the interface", "sort": "as an interstitial", "height_over_the_boundary_A": 3.1, "neighbours": "4 Si at 2.47 to 3.06 Å and 6 Y at 2.90 to 3.37 Å", "largest_move_of_another_atom_A": 2.0, "counts_as_the_interface": true, "energy_eV": {"r2SCAN": 0.2}, "electron_barrier_shift_eV": {"r2SCAN": -0.11}}, {"relaxed_in": "r2SCAN", "place": "the second atomic layer of Y₃Si₅", "sort": "in place of Si", "height_over_the_boundary_A": 3.1, "neighbours": "2 Si at 2.48 to 2.49 Å and 6 Y at 2.95 to 3.21 Å", "replaces_atom": 118, "counts_as_the_interface": true, "energy_eV": {"r2SCAN": 0.0, "HSE06": 0.0}, "electron_barrier_shift_eV": {"r2SCAN": 0.0, "HSE06": -0.01}}, {"relaxed_in": "r2SCAN", "place": "the interior of Y₃Si₅", "sort": "in place of Si", "height_over_the_boundary_A": 7.2, "neighbours": "1 Si at 2.39 Å and 6 Y at 2.94 to 3.05 Å", "replaces_atom": 152, "largest_move_of_another_atom_A": 1.6, "counts_as_the_interface": false, "energy_eV": {"r2SCAN": -0.59, "HSE06": -0.56}}, {"relaxed_in": "r2SCAN", "place": "the interior of Y₃Si₅", "sort": "in place of Si", "height_over_the_boundary_A": 7.2, "neighbours": "2 Si at 2.48 Å and 6 Y at 3.00 to 3.15 Å", "replaces_atom": 149, "counts_as_the_interface": false, "energy_eV": {"r2SCAN": 0.12}}], "change_in_an_electrons_potential_energy": {"about": "In r²SCAN, with the dopant on that lowest site: the median over the other atoms in slices of 4 Å, against the deep atoms of Si.", "height_over_the_boundary_A": [-30, -27, -22, -17, -14, -10, -6, -2, 2, 6, 11, 15], "eV": [0.0, 0.0, 0.0, 0.0, 0.0, 0.0, -0.01, -0.01, -0.04, 0.01, 0.01, 0.0]}, "structures": {"about": "Cartesian positions in Å, both relaxed in r²SCAN. The doped one has the lowest site at the interface, and began from PET-MAD's relaxed structure. Atoms count from 1.", "cell": [[0.0, 6.6678, 0.0], [-11.5489, 0.0, 0.0], [0.0, 0.0, 60.2262]], "boundary_z": 38.19, "held_atoms": [1, 2, 8, 9, 15, 16, 22, 23, 29, 30, 36, 37, 43, 44, 45, 46, 47, 48, 162, 163, 164, 165, 166, 167, 168, 169, 183, 184, 185, 186, 187, 188, 189, 190], "clean": ["Si -1.926 3.339 7.995", "Si -0.001 4.450 8.755", "Si 0.000 4.450 11.110", "Si -9.624 5.561 11.897", "Si -9.623 5.561 14.254", "Si -7.699 0.004 15.040", "Si -7.698 0.004 17.397", "Si -3.851 0.005 7.995", "Si -1.926 1.116 8.755", "Si -1.925 1.116 11.110", "Si 0.000 2.227 11.897", "Si 0.001 2.227 14.254", "Si -9.623 3.338 15.040", "Si -9.623 3.338 17.397", "Si -9.625 3.339 7.995", "Si -7.700 4.450 8.755", "Si -7.699 4.450 11.110", "Si -5.774 5.561 11.897", "Si -5.774 5.561 14.254", "Si -3.849 0.004 15.040", "Si -3.848 0.004 17.397", "Si -0.001 0.005 7.995", "Si -9.625 1.116 8.755", "Si -9.624 1.116 11.110", "Si -7.699 2.227 11.897", "Si -7.699 2.227 14.254", "Si -5.774 3.338 15.040", "Si -5.773 3.338 17.397", "Si -5.775 3.339 7.995", "Si -3.850 4.450 8.755", "Si -3.850 4.450 11.110", "Si -1.925 5.561 11.897", "Si -1.924 5.561 14.254", "Si 0.001 0.004 15.040", "Si 0.001 0.004 17.397", "Si -7.700 0.005 7.995", "Si -5.776 1.116 8.755", "Si -5.775 1.116 11.110", "Si -3.850 2.227 11.897", "Si -3.849 2.227 14.254", "Si -1.924 3.338 15.040", "Si -1.923 3.338 17.397", "H -1.925 3.338 6.500", "H -3.851 0.006 6.500", "H -9.625 3.338 6.500", "H -0.001 0.005 6.500", "H -5.775 3.339 6.500", "H -7.701 0.005 6.500", "Si -5.773 1.115 18.184", "Si -5.772 1.115 20.541", "Si -3.848 2.226 21.327", "Si -3.847 2.226 23.685", "Si -1.922 3.337 24.471", "Si -1.921 3.337 26.828", "Si 0.004 4.448 27.614", "Si -11.545 4.448 29.972", "Si -9.620 5.558 30.758", "Si -7.698 4.449 18.184", "Si -7.697 4.449 20.541", "Si -5.772 5.560 21.327", "Si -5.772 5.560 23.685", "Si -3.847 0.003 24.471", "Si -3.846 0.003 26.829", "Si -1.921 1.114 27.614", "Si -1.921 1.114 29.972", "Si 0.004 2.225 30.758", "Si -1.923 1.115 18.184", "Si -1.923 1.115 20.541", "Si 0.002 2.226 21.327", "Si 0.003 2.226 23.685", "Si -9.621 3.337 24.471", "Si -9.621 3.337 26.829", "Si -7.696 4.448 27.614", "Si -7.695 4.448 29.972", "Si -5.770 5.558 30.758", "Si -3.848 4.449 18.184", "Si -3.848 4.449 20.541", "Si -1.923 5.560 21.327", "Si -1.922 5.560 23.685", "Si 0.003 0.003 24.471", "Si 0.003 0.003 26.829", "Si -9.621 1.114 27.614", "Si -9.620 1.114 29.972", "Si -7.695 2.225 30.756", "Si -9.623 1.115 18.184", "Si -9.622 1.115 20.541", "Si -7.697 2.226 21.327", "Si -7.697 2.226 23.685", "Si -5.772 3.337 24.471", "Si -5.771 3.337 26.829", "Si -3.846 4.448 27.614", "Si -3.846 4.447 29.972", "Si -1.921 5.559 30.756", "Si 0.001 4.449 18.184", "Si 0.002 4.449 20.541", "Si -9.622 5.560 21.327", "Si -9.621 5.560 23.685", "Si -7.696 0.003 24.471", "Si -7.696 0.003 26.828", "Si -5.771 1.114 27.614", "Si -5.770 1.114 29.972", "Si -3.846 2.225 30.758", "Si -5.770 5.557 33.117", "Si -3.844 6.668 33.892", "Si -3.843 6.671 36.235", "Si -1.920 1.111 37.129", "Si -1.920 5.558 33.113", "Si 0.004 6.668 33.892", "Si -11.545 6.671 36.235", "Si -9.614 1.116 37.134", "Si -3.845 2.224 33.117", "Si -1.920 3.336 33.891", "Si -1.920 3.338 36.233", "Si 0.000 4.450 37.134", "Y -11.506 0.024 39.259", "Y -3.881 0.023 39.259", "Y -1.919 3.292 39.259", "Si -9.343 1.272 41.312", "Si -6.043 1.271 41.312", "Si -1.919 0.796 41.310", "Si -3.844 2.220 41.227", "Si -11.543 2.221 41.227", "Y -11.438 0.060 43.353", "Y -3.948 0.059 43.353", "Y -1.919 3.213 43.356", "Si -11.544 2.224 33.117", "Si -9.618 3.334 33.892", "Si -9.618 3.337 36.235", "Si -7.694 4.445 37.129", "Si -7.695 2.224 33.113", "Si -5.771 3.334 33.892", "Si -5.770 3.337 36.235", "Si -3.839 4.450 37.134", "Si -9.620 5.557 33.117", "Si -7.695 0.002 33.891", "Si -7.694 0.004 36.233", "Si -5.774 1.116 37.134", "Y -5.732 3.357 39.259", "Y -9.656 3.358 39.259", "Y -7.694 6.626 39.259", "Si -3.569 4.605 41.312", "Si -0.269 4.606 41.312", "Si -7.694 4.129 41.310", "Si -9.618 5.555 41.227", "Si -5.769 5.554 41.227", "Y -5.664 3.393 43.353", "Y -9.723 3.394 43.353", "Y -7.693 6.547 43.356", "Si -3.569 4.603 45.432", "Si -0.268 4.604 45.432", "Si -7.693 4.135 45.438", "Si -9.620 5.554 45.422", "Si -5.766 5.553 45.422", "Y -5.667 3.388 47.500", "Y -9.718 3.389 47.500", "Y -7.692 6.550 47.497", "Si -3.565 4.604 49.577", "Si -0.271 4.605 49.577", "Si -7.692 4.119 49.581", "Si -9.618 5.551 49.599", "Si -5.767 5.551 49.599", "Y -5.673 3.384 51.653", "Y -9.710 3.384 51.653", "Y -7.692 6.556 51.653", "Si -3.569 4.599 53.726", "Si -0.265 4.599 53.726", "Si -7.692 4.126 53.726", "Si -9.617 5.553 53.726", "Si -5.767 5.553 53.726", "Si -9.343 1.270 45.432", "Si -6.042 1.269 45.432", "Si -1.918 0.801 45.438", "Si -3.845 2.219 45.422", "Si -11.540 2.220 45.422", "Y -11.441 0.055 47.500", "Y -3.944 0.055 47.500", "Y -1.918 3.217 47.497", "Si -9.339 1.271 49.577", "Si -6.045 1.270 49.577", "Si -1.917 0.785 49.581", "Si -3.843 2.217 49.599", "Si -11.541 2.217 49.599", "Y -11.447 0.050 51.653", "Y -3.936 0.050 51.653", "Y -1.917 3.222 51.653", "Si -9.344 1.265 53.726", "Si -6.040 1.265 53.726", "Si -1.917 0.792 53.726", "Si -3.842 2.219 53.726", "Si -11.541 2.219 53.726"], "doped": ["Si -1.926 3.339 7.992", "Si -0.001 4.450 8.752", "Si -0.001 4.449 11.107", "Si -9.625 5.560 11.893", "Si -9.625 5.560 14.250", "Si -7.700 0.003 15.036", "Si -7.699 0.002 17.394", "Si -3.851 0.005 7.992", "Si -1.926 1.116 8.752", "Si -1.926 1.115 11.107", "Si -0.001 2.226 11.893", "Si 0.000 2.226 14.250", "Si -9.625 3.337 15.036", "Si -9.624 3.336 17.393", "Si -9.625 3.339 7.992", "Si -7.700 4.450 8.752", "Si -7.700 4.449 11.107", "Si -5.775 5.560 11.893", "Si -5.775 5.560 14.250", "Si -3.850 0.003 15.036", "Si -3.850 0.002 17.393", "Si -0.001 0.005 7.992", "Si -9.625 1.116 8.752", "Si -9.625 1.115 11.107", "Si -7.700 2.226 11.893", "Si -7.700 2.226 14.250", "Si -5.775 3.337 15.036", "Si -5.775 3.336 17.393", "Si -5.775 3.339 7.992", "Si -3.850 4.450 8.752", "Si -3.850 4.449 11.107", "Si -1.925 5.560 11.893", "Si -1.925 5.560 14.250", "Si 0.000 0.003 15.036", "Si 0.000 0.002 17.394", "Si -7.700 0.005 7.992", "Si -5.776 1.116 8.752", "Si -5.775 1.115 11.107", "Si -3.850 2.226 11.893", "Si -3.850 2.226 14.250", "Si -1.925 3.337 15.036", "Si -1.925 3.336 17.393", "H -1.925 3.338 6.497", "H -3.851 0.006 6.497", "H -9.625 3.338 6.497", "H -0.001 0.005 6.497", "H -5.775 3.339 6.497", "H -7.701 0.005 6.497", "Si -5.774 1.113 18.179", "Si -5.774 1.113 20.537", "Si -3.849 2.224 21.323", "Si -3.849 2.224 23.681", "Si -1.924 3.335 24.466", "Si -1.924 3.335 26.824", "Si 0.001 4.445 27.610", "Si -11.547 4.446 29.967", "Si -9.622 5.556 30.753", "Si -7.699 4.447 18.179", "Si -7.699 4.447 20.537", "Si -5.774 5.558 21.323", "Si -5.774 5.557 23.680", "Si -3.849 0.000 24.466", "Si -3.848 0.000 26.824", "Si -1.924 1.112 27.609", "Si -1.923 1.112 29.967", "Si 0.003 2.222 30.752", "Si -1.925 1.113 18.180", "Si -1.925 1.113 20.537", "Si 0.000 2.224 21.323", "Si 0.001 2.224 23.680", "Si -9.623 3.334 24.466", "Si -9.623 3.334 26.824", "Si -7.698 4.445 27.610", "Si -7.697 4.445 29.967", "Si -5.773 5.556 30.754", "Si -3.850 4.447 18.179", "Si -3.849 4.447 20.537", "Si -1.925 5.558 21.323", "Si -1.924 5.558 23.680", "Si 0.001 0.001 24.466", "Si 0.001 0.000 26.824", "Si -9.623 1.111 27.609", "Si -9.622 1.111 29.966", "Si -7.698 2.222 30.751", "Si -9.624 1.113 18.180", "Si -9.624 1.113 20.537", "Si -7.699 2.224 21.323", "Si -7.698 2.224 23.680", "Si -5.774 3.334 24.467", "Si -5.773 3.334 26.824", "Si -3.848 4.445 27.611", "Si -3.847 4.446 29.969", "Si -1.922 5.557 30.753", "Si 0.000 4.447 18.179", "Si 0.000 4.447 20.537", "Si -9.624 5.558 21.323", "Si -9.623 5.557 23.680", "Si -7.698 0.001 24.466", "Si -7.698 0.000 26.823", "Si -5.773 1.111 27.610", "Si -5.773 1.111 29.967", "Si -3.848 2.222 30.753", "Si -5.773 5.555 33.113", "Si -3.848 6.666 33.888", "Si -3.852 6.669 36.230", "Si -1.925 1.106 37.119", "Si -1.921 5.558 33.112", "Si 0.005 6.668 33.889", "Si -11.541 6.675 36.232", "Si -9.606 1.120 37.141", "Si -3.848 2.221 33.112", "Si -1.921 3.334 33.883", "Si -1.921 3.336 36.223", "Si -0.002 4.454 37.127", "Y -11.523 0.035 39.253", "Y -3.874 0.015 39.257", "Y -1.938 3.301 39.229", "As -9.390 1.259 41.314", "Si -5.991 1.250 41.308", "Si -1.915 0.736 41.312", "Si -3.822 2.221 41.227", "Si -11.642 2.300 41.218", "Y -11.445 0.060 43.357", "Y -3.948 0.055 43.353", "Y -1.922 3.214 43.369", "Si -11.545 2.222 33.110", "Si -9.620 3.332 33.887", "Si -9.617 3.338 36.231", "Si -7.693 4.440 37.131", "Si -7.697 2.221 33.109", "Si -5.774 3.331 33.889", "Si -5.774 3.330 36.232", "Si -3.844 4.447 37.124", "Si -9.620 5.556 33.112", "Si -7.697 -0.001 33.891", "Si -7.694 -0.001 36.235", "Si -5.781 1.111 37.138", "Y -5.735 3.345 39.257", "Y -9.660 3.352 39.246", "Y -7.695 6.622 39.277", "Si -3.539 4.614 41.315", "Si -0.428 4.695 41.303", "Si -7.691 4.151 41.298", "Si -9.669 5.458 41.220", "Si -5.749 5.539 41.223", "Y -5.667 3.388 43.348", "Y -9.730 3.397 43.347", "Y -7.695 6.537 43.339", "Si -3.586 4.593 45.437", "Si -0.251 4.598 45.431", "Si -7.698 4.117 45.440", "Si -9.608 5.562 45.423", "Si -5.778 5.547 45.415", "Y -5.668 3.385 47.500", "Y -9.718 3.390 47.503", "Y -7.693 6.551 47.498", "Si -3.561 4.606 49.576", "Si -0.274 4.606 49.575", "Si -7.693 4.120 49.582", "Si -9.619 5.551 49.602", "Si -5.765 5.550 49.598", "Y -5.673 3.384 51.653", "Y -9.710 3.384 51.653", "Y -7.692 6.556 51.653", "Si -3.569 4.599 53.726", "Si -0.265 4.599 53.726", "Si -7.692 4.126 53.726", "Si -9.617 5.553 53.726", "Si -5.767 5.553 53.726", "Si -9.312 1.289 45.411", "Si -6.057 1.271 45.424", "Si -1.916 0.803 45.443", "Si -3.853 2.215 45.424", "Si -11.530 2.218 45.432", "Y -11.439 0.056 47.498", "Y -3.947 0.052 47.499", "Y -1.917 3.221 47.495", "Si -9.339 1.271 49.575", "Si -6.045 1.270 49.578", "Si -1.917 0.778 49.578", "Si -3.842 2.217 49.598", "Si -11.543 2.217 49.602", "Y -11.447 0.050 51.653", "Y -3.936 0.050 51.653", "Y -1.917 3.222 51.653", "Si -9.344 1.265 53.726", "Si -6.040 1.265 53.726", "Si -1.917 0.792 53.726", "Si -3.842 2.219 53.726", "Si -11.541 2.219 53.726"]}, "notes_on_the_results": {"warnings": ["On some of the other sites r²SCAN's Fermi level reaches a band edge, which limits their shifts.", "In r²SCAN As lies lower inside Y₃Si₅ than on any site that was found at the interface.", "In r²SCAN the segregation energy from Y₃Si₅ changes by −0.29 eV at the lower density, so the main value isn't a lone dopant's.", "2 of the relaxed structures had rearranged the cell in a way that also lowers the clean one, and were set aside. So the clean structure isn't the lowest of its composition."]}, "run_times": ["r²SCAN relaxation in our DFT code, 22 runs (190 to 191 atoms): 159 to 488 s each on 16 vCPUs (AMD EPYC).", "search of the dopant's sites with the learned potential PET-MAD (190 atoms): 708 s on 16 vCPUs (AMD EPYC).", "r²SCAN single point in our DFT code, 23 runs (2 to 191 atoms): 3 to 542 s each on 16 vCPUs (AMD EPYC).", "HSE06 single point in our DFT code, 5 runs (190 atoms): 239 to 688 s each on 60 vCPUs (AMD EPYC, Intel Xeon).", "HSE06 single point in our DFT code, 5 runs (190 atoms): 183 to 217 s each on 32 vCPUs (AMD EPYC).", "r²SCAN relaxation in our DFT code, 5 runs (380 atoms): 235 to 366 s each on 32 vCPUs (AMD EPYC).", "r²SCAN single point in our DFT code, 5 runs (380 atoms): 298 to 441 s each on 32 vCPUs (AMD EPYC).", "r²SCAN band edges of a bulk crystal in our DFT code, 2 runs (2 atoms): 5 s each on 16 vCPUs (AMD EPYC).", "HSE06 band edges of a bulk crystal in our DFT code (2 atoms): 7 s on 16 vCPUs (AMD EPYC)."]}